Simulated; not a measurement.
{"formula": "Cu2HgSiSeS3", "space_group": "Cm", "property": "Pockels effect", "method": {"name": "r²SCAN perturbation theory for χ⁽²⁾, the Raman tensors, the Born charges and the vibrations at Γ, in a clamped cell at 0 K and at low optical frequency", "program": "The DFT code, with our own scripts for combining those by Veithen, Gonze and Ghosez's formula", "known_error": "The error of these figures isn't known, since our tests against measurement counted no such run."}, "notes": ["Copper's filled 3d levels lie too high in r²SCAN, which often makes the gap far too narrow, so the electrons' response may be several times too large.", "The values leave out spin–orbit coupling.", "The remaining notes are on the crystal's structure and ground state.", "r²SCAN puts Cu's and Ag's filled d levels too high, so such a compound's gap is typically 0.6 to 1.1 eV too narrow, and can close."], "caution": "Some of these results are doubtful; see the notes after them.", "structure": {"cell": {"a": 7.843, "b": 7.825, "c": 6.487, "beta": 126.53}, "sites": [["Cu", "4b", 0, 0.2352, 0], ["Hg", "2a", 0.4923, 0, 0.488], ["Si", "2a", 0.9786, 0, 0.4771], ["Se", "2a", 0.3418, 0, 0.7573], ["S", "2a", 0.8973, 0, 0.7409], ["S", "4b", 0.3579, 0.2832, 0.2236]], "relaxed_in": "r²SCAN", "starting_structure": "a calculated one from the Open Quantum Materials Database"}, "values": {"largest_r_pm_per_V": null, "largest_n3r_pm_per_V": null, "largest_n3r_over_the_permittivity_along_the_field_pm_per_V": null}, "ground_state": {"method": "r²SCAN", "program": "dft", "energy_above_hull_meV_per_atom": 30, "magnetic_order": "none"}, "notes_on_the_results": {"notes": ["This run failed a check, so its figures are only in these notes, as calculated, and aren't given as values. In r²SCAN the least direct gap is only 0.59 eV, under our limit of 0.7 eV, below which a response of third order depends strongly on the gap, and may not be converged.", "The electrons' response keeps r²SCAN's own gap, which is about 0.6 eV on its k-mesh, though a mesh can miss the band edges. The cell is clamped, as above its acoustic resonances, so the part that a piezoelectric strain adds is left out.", "r in pm/V, with its electrons' and its ions' parts in brackets, and x along a, y along b and z normal to both: r₅₁ = −5.76 (−4.22, −1.54), r₁₃ = −4.66 (−3.72, −0.94), r₁₁ = −3.71 (−2.72, −0.98), r₄₂ = +3.70 (−0.01, +3.71), r₂₃ = +2.38 (−0.01, +2.40), r₃₁ = −1.22 (−1.07, −0.15), and the other independent entries are smaller.", "The largest coefficient for any polarisation of the light and direction of the field is 9.47 pm/V, for light polarised at θ = 55° from z and φ = 0° from x, and a field at θ = 61° from z and φ = 0° from x. The clamped permittivity along that field is 14.0.", "Of that coefficient, taken as positive, the electrons give +7.32 pm/V and the ions +2.14. The ions' largest parts come from the vibrations at 45 cm⁻¹ (+1.21 pm/V, with its kinetic energy 43% on Hg, 37% on Cu and 13% on S), 259 cm⁻¹ (+0.74 pm/V, with 71% on S and 19% on Se) and 154 cm⁻¹ (+0.63 pm/V, with 39% on Se, 27% on Cu, 15% on Hg and 13% on S).", "The electrons' refractive index n at low frequency is 2.882 for light polarised at θ = 7° from z and φ = 180° from x; 2.983 along b; 3.089 at θ = 83° from z and φ = 0° from x (x lies along a, and z is normal to a and b). A field E changes the refractive index n by −n³rE/2.", "The product n³r reaches 267 pm/V, for about the same light and field as r.", "The ratio of n³r to the clamped permittivity along the field reaches 19.8 pm/V, for light polarised at θ = 61° from z and φ = 0° from x, and a field at θ = 44° from z and φ = 0° from x. There n is 3.057, the clamped permittivity is 13.0, and r is 9.02 pm/V, of which the electrons give +7.07 pm/V and the ions +1.95. The ions' largest parts come from the vibrations at 45 cm⁻¹ (+1.09 pm/V, with its kinetic energy 43% on Hg, 37% on Cu and 13% on S) and 259 cm⁻¹ (+0.64 pm/V, with 71% on S and 19% on Se)."]}, "run_times": {"this_property": ["r²SCAN DFPT Raman tensors and χ⁽²⁾ with their ground state (8 atoms, 4×4×4 k-mesh, 448-point k-mesh for the density and further k-points of its own for the field's response): 22 min on 16 vCPUs (AMD EPYC).", "r²SCAN DFPT Γ-point phonons, permittivity and Born charges with their ground state (8 atoms, 245 k-points, further k-points of its own for the field's response): 2.6 min on 16 vCPUs (AMD EPYC).", "Together these used 6.6 vCPU-hours."]}}